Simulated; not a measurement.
{"formula": "Sc4Pd15Sn", "space_group": "P4/mmm", "property": "optical response and colour of a metal", "method": {"name": "r²SCAN", "program": "dft", "known_error": "In our tests on 21 metals, its reflectance near 633 nm missed the measured one by 4 percentage points in the median, but by 19 to 28 in copper, TiN and AuAl₂, and in an earlier test by 38 in VN."}, "notes": ["The spectrum is that of independent particles, without local fields or spin–orbit coupling. The free electrons' damping isn't calculated, but taken as 0.1 eV. The transitions between bands are smeared by 0.1 eV, and their lifetimes, which would smooth peaks and dips, are left out.", "A reflectance is a flat surface's at normal incidence, and the colour is that of its mirror reflection in daylight. They and ε are means over polarisations. The film is free-standing and has that mean ε, and the sunlight is AM1.5G. The sphere is far smaller than the wavelength, and a value for a range is a mean over photon energy.", "The lowest plasmon is taken as the first energy at which ε₁ rises through zero with an ε₂ under 2, or under 5 if that zero is sharp. The strongest peak of energy loss can lie far higher. Over 8 eV ε₁ often grazes zero, so the plasmon can be many eV wide, and another zero could have counted. Its energy hasn't been tested against measurement."], "values": {"unscreened_plasma_energy_of_free_electrons_eV": 3.64, "least_unscreened_plasma_energy_over_polarisations_eV": 3.03, "polarisation_of_plasmon_and_onset": "across c", "lowest_plasmon_eV": 9.02, "interband_onset_eV": null, "reflectance_percent": {"450 nm": 69, "550 nm": 58, "633 nm": 52, "650 nm": 51}, "permittivity_at_633_nm": {"ε1": 15, "ε2": 24}, "interband_ε2": {"0.5 eV": 48, "0.75 eV": 23, "1 eV": 14, "1.25 eV": 17, "1.5 eV": 21, "2 eV": 25, "3 eV": 13, "5 eV": 7.1}, "colour_CIELAB": {"L*": 81, "a*": -2, "b*": -8, "C*": 8}, "sunlight_absorbed_by_an_opaque_piece_percent": 44, "daylight_through_a_10_nm_film_percent": 13, "width_of_hyperbolic_range_eV": 0.0, "absorption_of_a_small_sphere_in_water_um2_per_um3": {"400 to 700 nm": 10, "700 to 1350 nm": 4.9}, "mean_interband_ε2_from_800_to_2500_nm": 22}, "structure": {"cell": {"a": 3.984, "c": 19.859}, "sites": [["Sc", "2g", 0, 0, 0.2012], ["Sc", "2g", 0, 0, 0.4005], ["Pd", "1c", 0.5, 0.5, 0], ["Pd", "2e", 0, 0.5, 0.5], ["Pd", "2h", 0.5, 0.5, 0.2002], ["Pd", "2h", 0.5, 0.5, 0.4], ["Pd", "4i", 0, 0.5, 0.1007], ["Pd", "4i", 0, 0.5, 0.3005], ["Sn", "1a", 0, 0, 0]], "relaxed_in": "r²SCAN", "starting_structure": "a guess, made by putting other elements into another crystal's structure, and relaxing or resizing it with learned potentials"}, "ground_state": {"method": "r²SCAN", "program": "dft", "energy_above_hull_meV_per_atom": 0, "magnetic_order": "none"}, "notes_on_the_results": {"notes": ["The free electrons' plasma energy is 3.64 eV (3.9 across c and 3.0 along c). The plasmon is given for light polarised across c, where the crystal conducts best. That polarisation's ε₁ first rises through zero at 0.92 eV, but with an ε₂ of 16 that is too damped to count as a plasmon. The lowest zero that is sharp, or has little loss, is the plasmon at 9.02 eV.", "Up to 8 eV, the mean ε₂ of the transitions between bands has local peaks of 37 at 2.4 eV and 15 at 4.0 eV. For light polarised across c, the ε₂ of the transitions between bands is already over 1 at 0.3 eV, the lowest energy that is looked at, so no onset is given. A clear window, in which it stays under 1 just above the plasmon, is looked for only where the plasmon lies under 5 eV.", "Between 0.5 and 5 eV, a small sphere of it in water absorbs with its most prominent peak at 3.36 eV, where its cross-section for each volume is 34 μm² per μm³ and ε is −2.8 + 9.5i for the polarisation that absorbs most. By 5 eV that cross-section has risen further, to 75. The sphere's plasmon needs ε₁ near −3.5 and a small ε₂.", "From 0.92 eV to 1.05 eV, ε₁ is negative for one polarisation and positive for another. But to count as hyperbolic it has to be larger in size than ε₂ in both, and no such range is 0.05 eV wide. Within that stretch it comes nearest at 1.00 eV, where ε is 4.7 + 16i across c and −4.6 + 15i along c."]}, "run_times": {"this_property": ["r²SCAN single point with independent-particle optics (20 atoms, 256 k-points, 128-point k-mesh for the optics, 356 bands, k·p interpolation between the k-points): 2.3 min on 16 vCPUs (Intel Xeon)."]}}